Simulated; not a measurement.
{"material": "Nb₃Ir on Ge(110)", "family": "metallic compounds on silicon and germanium", "design": {"semiconductor": "Ge", "face": "(110)", "contact": "Nb3Ir"}, "name": "Nb₃Ir on Ge(110)", "semiconductor": "Ge", "semiconductor_face": "(110)", "contact": "Nb3Ir", "contact_structure": "relaxed from COD 4124664", "contact_space_group": "Pm-3n", "spin": "none, so any magnetic order is left out", "terminating_element": null, "segregated_element": null, "method": "Periodic cells of alternating semiconductor and contact, each with two interfaces and its own orientation of the contact, which takes the strain. The learned potential PET-MAD chose each cell's endings and arrangement. Our DFT code then relaxed all but the semiconductor's middle in r²SCAN (PAW, 480 eV). A barrier joins r²SCAN's Fermi level to the bulk's HSE06 band edges through the electrostatic potential in that middle, with spin–orbit coupling in the valence edge. It and the interface energy are means of the cell's two interfaces. The interface energy is against the bulk semiconductor and the strained contact, whose strain energy is the learned potential's, at the chemical potentials given, which are in the middle of any range that is left free, and against the pure element for any added atoms. That with no reservoir has each cell at the potentials that favour it least, of those that the two crystals allow. A relaxation has settled once its forces are under 0.12 eV/Å and the next step promises under 0.03 eV, or once they are under 0.35 eV/Å and two steps have gained under 0.03 eV.", "check_against_measurements": {"summary": "This method failed its comparison with measurements on such contacts. Against published barriers of 12 compound contacts on Si and Ge, half of them sputtered nitrides and most with one reading, it was 0.30 eV off (root mean square). The difference between two contacts was 0.36 eV off, which is worse than the 0.26 eV of predicting none, and had the right sign in only 7 of 18 pairs that differ by 0.2 eV or more. Three of the nitrides, including the worst miss, had an amorphous layer at the interface, which the calculation lacks, but it fails without them too. SiGe and interface energies are unchecked. So these values are this method's, and aren't known to be a real contact's.", "properties": {}}, "known_limit": "In the comparison with measurements, six of the seven contacts on Ge whose electron barriers were calculated under 0.35 eV measure 0.49 to 0.60 eV. So a low calculated electron barrier on Ge, or a high one for holes, is probably not a real contact's.", "notes": ["every interface is clean and at 0 K; the search lets the outer 3 to 4 Å of each crystal mix, which for a reactive metal can take up most or all of the contact, as that may be only 11 Å thick", "the search is short and can miss the lowest arrangement, and the barriers have no image lowering or band bending", "the k-mesh is shifted to leave out the zone's centre, so states at a band's very edge aren't sampled; a negative barrier means that the Fermi level lies in the band, and its size is rough", "VASP supplied the band edges' small steps from the k-mesh to the true extrema, and the spin–orbit shift"], "caution": "Some of these results are doubtful; see the notes after them.", "electron_barrier_eV": 0.58, "hole_barrier_eV": 0.07, "hse06_band_gap_eV": 0.65, "interface_energy_J_per_m2": 0.85, "interface_energy_with_no_reservoir_J_per_m2": 0.89, "values_are": "means over the cells", "cells_without_a_result": 0, "barrier_standard_error_eV": 0.14, "barrier_standard_error_is": "from the 0.14 eV by which such a contact's cells usually scatter", "chemical_potentials_against_the_elements_eV": {"Ge": 0.0, "Nb": -0.33, "Ir": -0.98}, "cells": [{"contact_face": "(110)", "contact_strains_percent": [-4.5, -4.5], "area_angstrom2": 68.3, "formula": "Ge73Ir15Nb46", "electron_barrier_eV": 0.58, "hole_barrier_eV": 0.07, "interface_energy_J_per_m2": 0.85, "rough_electron_barriers_at_the_semiconductors_upper_and_lower_faces_from_the_field_in_its_middle_eV": [0.48, 0.68], "depth_of_the_deepest_atom_whose_bonding_differs_from_the_bulks_angstrom": 3.8, "k_mesh": [4, 4, 1], "largest_force_eV_per_angstrom": 0.113, "relaxation_settled": true, "thickest_mixed_layer_angstrom": 2.3, "contact_atoms": 61, "contact_atoms_over_3.6_angstrom_from_the_semiconductors": 34, "structure_from_the_learned_potential": {"lattice_angstrom": [[4.013, 5.676, 0.0], [-8.027, 5.676, 0.0], [1.702, 1.157, 38.314]], "species": ["Nb", "Nb", "Nb", "Nb", "Ir", "Ir", "Ir", "Ir", "Nb", "Nb", "Nb", "Ge", "Nb", "Nb", "Nb", "Ge", "Ge", "Ge", "Ge", "Ge", "Nb", "Ge", "Ge", "Ge", "Ge", "Ge", "Ge", "Ge", "Ge", "Ge", "Ge", "Ge", "Ge", "Ge", "Ge", "Ge", "Ge", "Ge", "Ge", "Ge", "Ge", "Ge", "Ge", "Ge", "Ge", "Ge", "Ge", "Ge", "Ge", "Ge", "Ge", "Ge", "Ge", "Ge", "Ge", "Ge", "Ge", "Ge", "Ge", "Ge", "Ge", "Ge", "Ge", "Ge", "Ge", "Ge", "Ge", "Ge", "Ge", "Ge", "Ge", "Ge", "Ge", "Ge", "Ge", "Ge", "Ge", "Ge", "Ge", "Ge", "Ge", "Ge", "Ge", "Ge", "Ge", "Ge", "Nb", "Nb", "Nb", "Ge", "Ir", "Ir", "Ir", "Ge", "Nb", "Nb", "Nb", "Nb", "Nb", "Nb", "Nb", "Nb", "Nb", "Nb", "Nb", "Nb", "Ir", "Ir", "Ir", "Ir", "Nb", "Nb", "Nb", "Nb", "Nb", "Nb", "Nb", "Nb", "Nb", "Nb", "Nb", "Nb", "Ir", "Ir", "Ir", "Ir", "Nb", "Nb", "Nb", "Nb", "Nb", "Nb", "Nb", "Nb"], "cartesian_positions_angstrom": [[-0.154, 2.822, -14.561], [-3.214, 2.787, -14.423], [-7.295, 5.616, -14.568], [-4.27, 5.601, -14.281], [-1.727, 0.619, -13.704], [-1.737, 4.975, -13.561], [-5.714, 3.473, -13.583], [-5.791, 7.701, -13.681], [-4.177, 9.613, -12.649], [-0.316, 7.113, -12.35], [0.848, 4.36, -12.522], [-1.547, 2.698, -12.258], [-3.441, 6.839, -11.998], [-6.209, 5.732, -11.734], [-3.702, 4.157, -11.466], [-1.029, 0.294, -11.179], [-2.066, 8.801, -10.924], [-1.245, 5.152, -10.897], [-5.768, 8.294, -11.086], [-3.025, 1.123, -9.823], [-0.172, 2.691, -9.996], [-4.497, 6.184, -9.552], [0.301, 4.736, -8.331], [-7.099, 6.051, -9.261], [-1.981, 8.381, -8.179], [-3.906, 9.862, -7.922], [-4.043, 4.236, -8.038], [-2.024, 2.802, -8.098], [2.069, 2.708, -8.214], [-2.007, 7.095, -6.02], [-6.02, 7.095, -6.02], [2.007, 7.095, -6.02], [-4.013, 5.676, -6.02], [-8.027, 5.676, -6.02], [0.0, 5.676, -6.02], [-4.013, 4.257, -4.013], [-4.013, 9.932, -4.013], [0.0, 4.257, -4.013], [-2.007, 8.514, -4.013], [-6.02, 8.514, -4.013], [-2.007, 2.838, -4.013], [-2.007, 7.095, -2.007], [-6.02, 7.095, -2.007], [2.007, 7.095, -2.007], [-4.013, 5.676, -2.007], [-8.027, 5.676, -2.007], [0.0, 5.676, -2.007], [-4.013, 4.257, 0.0], [-4.013, 9.932, 0.0], [0.0, 4.257, 0.0], [-2.007, 8.514, 0.0], [-6.02, 8.514, 0.0], [-2.007, 2.838, 0.0], [-2.007, 7.095, 2.007], [-6.02, 7.095, 2.007], [2.007, 7.095, 2.007], [-4.013, 5.676, 2.007], [-8.027, 5.676, 2.007], [0.0, 5.676, 2.007], [-4.013, 4.257, 4.013], [-4.013, 9.932, 4.013], [0.0, 4.257, 4.013], [-2.007, 8.514, 4.013], [-6.02, 8.514, 4.013], [-2.007, 2.838, 4.013], [-2.007, 7.095, 6.02], [-6.02, 7.095, 6.02], [2.007, 7.095, 6.02], [-4.013, 5.676, 6.02], [-8.027, 5.676, 6.02], [0.0, 5.676, 6.02], [-0.068, 4.175, 7.953], [2.003, 2.872, 7.98], [-3.959, 9.859, 8.001], [-2.108, 2.821, 8.012], [-1.922, 8.463, 8.128], [-4.018, 4.394, 8.157], [-5.955, 7.043, 9.874], [-0.186, 5.581, 9.934], [1.976, 6.875, 9.92], [-3.899, 11.206, 10.047], [-1.968, 7.33, 10.404], [-3.965, 5.627, 10.445], [-2.548, 3.402, 11.12], [-6.179, 8.178, 12.003], [-0.176, 4.113, 12.0], [0.33, 6.871, 12.272], [-0.718, 1.191, 12.33], [-4.974, 3.744, 12.345], [-3.546, 10.113, 12.389], [2.079, 4.702, 13.434], [-2.108, 3.233, 13.583], [-6.016, 6.112, 13.578], [-2.012, 7.355, 13.653], [-4.47, 8.232, 14.233], [-3.595, 5.311, 14.283], [-0.484, 5.342, 14.398], [0.447, 2.522, 14.402], [-4.014, 11.064, 15.251], [1.964, 6.751, 15.279], [-0.034, 8.186, 15.301], [-2.029, 9.609, 15.34], [-1.522, 3.962, 16.312], [-5.495, 6.823, 16.26], [1.509, 3.919, 16.231], [-2.548, 6.741, 16.277], [-0.026, 1.816, 17.191], [-4.046, 4.639, 17.199], [-0.022, 6.064, 17.231], [-4.022, 8.908, 17.192], [-2.539, 2.509, 18.164], [-6.543, 5.359, 18.117], [2.501, 5.37, 18.129], [-1.518, 8.192, 18.175], [-0.018, 3.944, 19.093], [-4.036, 6.763, 19.095], [-6.038, 8.195, 19.075], [-2.031, 5.347, 19.128], [0.49, 6.789, 20.076], [-3.531, 9.614, 20.023], [-0.524, 1.099, 20.029], [-4.535, 3.926, 20.078], [1.987, 4.663, 20.958], [-2.023, 7.476, 21.014], [-2.039, 3.23, 21.02], [-6.044, 6.05, 20.957], [-0.541, 5.358, 21.962], [-4.54, 8.161, 21.885], [0.495, 2.561, 21.879], [-3.518, 5.368, 21.989], [1.995, 6.798, 22.91], [-2.036, 9.579, 22.867], [-4.027, 11.024, 22.84], [-0.031, 8.179, 23.011]]}, "structure_relaxed_in_r2scan": {"lattice_angstrom": [[4.013, 5.676, 0.0], [-8.027, 5.676, 0.0], [1.729, 1.244, 38.301]], "species": ["Nb", "Nb", "Nb", "Nb", "Ir", "Ir", "Ir", "Ir", "Nb", "Nb", "Nb", "Ge", "Nb", "Nb", "Nb", "Ge", "Ge", "Ge", "Ge", "Ge", "Nb", "Ge", "Ge", "Ge", "Ge", "Ge", "Ge", "Ge", "Ge", "Ge", "Ge", "Ge", "Ge", "Ge", "Ge", "Ge", "Ge", "Ge", "Ge", "Ge", "Ge", "Ge", "Ge", "Ge", "Ge", "Ge", "Ge", "Ge", "Ge", "Ge", "Ge", "Ge", "Ge", "Ge", "Ge", "Ge", "Ge", "Ge", "Ge", "Ge", "Ge", "Ge", "Ge", "Ge", "Ge", "Ge", "Ge", "Ge", "Ge", "Ge", "Ge", "Ge", "Ge", "Ge", "Ge", "Ge", "Ge", "Ge", "Ge", "Ge", "Ge", "Ge", "Ge", "Ge", "Ge", "Ge", "Nb", "Nb", "Nb", "Ge", "Ir", "Ir", "Ir", "Ge", "Nb", "Nb", "Nb", "Nb", "Nb", "Nb", "Nb", "Nb", "Nb", "Nb", "Nb", "Nb", "Ir", "Ir", "Ir", "Ir", "Nb", "Nb", "Nb", "Nb", "Nb", "Nb", "Nb", "Nb", "Nb", "Nb", "Nb", "Nb", "Ir", "Ir", "Ir", "Ir", "Nb", "Nb", "Nb", "Nb", "Nb", "Nb", "Nb", "Nb"], "cartesian_positions_angstrom": [[-0.115, 2.728, -14.54], [-3.185, 2.686, -14.406], [-7.277, 5.524, -14.465], [-4.22, 5.498, -14.29], [-1.706, 0.538, -13.689], [-1.75, 4.851, -13.552], [-5.664, 3.373, -13.577], [-5.74, 7.603, -13.652], [-4.108, 9.567, -12.51], [-0.271, 7.029, -12.332], [0.872, 4.227, -12.534], [-1.5, 2.615, -12.22], [-3.376, 6.718, -12.024], [-5.998, 5.557, -11.754], [-3.59, 3.902, -11.165], [-1.164, 0.216, -11.176], [-2.035, 8.649, -10.873], [-1.228, 5.083, -10.924], [-5.776, 8.155, -11.112], [-3.066, 1.17, -9.786], [-0.167, 2.703, -9.927], [-4.436, 6.146, -9.55], [0.276, 4.708, -8.305], [-7.224, 5.941, -9.415], [-2.037, 8.424, -8.148], [-4.022, 9.847, -7.936], [-4.067, 4.211, -7.988], [-2.04, 2.819, -8.06], [2.06, 2.587, -8.228], [-2.007, 7.095, -6.02], [-6.02, 7.095, -6.02], [2.007, 7.095, -6.02], [-4.013, 5.676, -6.02], [-8.027, 5.676, -6.02], [0.0, 5.676, -6.02], [-4.013, 4.257, -4.013], [-4.013, 9.932, -4.013], [0.0, 4.257, -4.013], [-2.007, 8.514, -4.013], [-6.02, 8.514, -4.013], [-2.007, 2.838, -4.013], [-2.007, 7.095, -2.007], [-6.02, 7.095, -2.007], [2.007, 7.095, -2.007], [-4.013, 5.676, -2.007], [-8.027, 5.676, -2.007], [0.0, 5.676, -2.007], [-4.013, 4.257, 0.0], [-4.013, 9.932, 0.0], [0.0, 4.257, 0.0], [-2.007, 8.514, 0.0], [-6.02, 8.514, 0.0], [-2.007, 2.838, 0.0], [-2.007, 7.095, 2.007], [-6.02, 7.095, 2.007], [2.007, 7.095, 2.007], [-4.013, 5.676, 2.007], [-8.027, 5.676, 2.007], [0.0, 5.676, 2.007], [-4.013, 4.257, 4.013], [-4.013, 9.932, 4.013], [0.0, 4.257, 4.013], [-2.007, 8.514, 4.013], [-6.02, 8.514, 4.013], [-2.007, 2.838, 4.013], [-2.007, 7.095, 6.02], [-6.02, 7.095, 6.02], [2.007, 7.095, 6.02], [-4.013, 5.676, 6.02], [-8.027, 5.676, 6.02], [0.0, 5.676, 6.02], [-0.061, 4.205, 7.969], [1.973, 2.859, 7.986], [-3.973, 9.829, 7.971], [-2.102, 2.849, 7.998], [-1.927, 8.45, 8.105], [-4.032, 4.383, 8.123], [-6.004, 7.036, 9.884], [-0.193, 5.6, 9.95], [1.979, 6.872, 9.845], [-3.93, 11.167, 10.006], [-1.98, 7.356, 10.393], [-3.977, 5.599, 10.384], [-2.455, 3.4, 11.096], [-5.968, 8.095, 12.058], [-0.087, 4.093, 12.001], [0.46, 6.84, 12.291], [-0.543, 1.272, 12.178], [-4.912, 3.7, 12.319], [-3.506, 10.164, 12.445], [2.083, 4.64, 13.464], [-2.06, 3.257, 13.572], [-5.927, 6.107, 13.612], [-1.947, 7.308, 13.589], [-4.347, 8.22, 14.257], [-3.539, 5.281, 14.266], [-0.449, 5.348, 14.429], [0.5, 2.521, 14.361], [-3.956, 11.041, 15.248], [2.053, 6.77, 15.232], [0.036, 8.134, 15.324], [-1.997, 9.573, 15.338], [-1.467, 3.946, 16.325], [-5.435, 6.793, 16.24], [1.571, 3.912, 16.212], [-2.478, 6.755, 16.251], [0.046, 1.808, 17.17], [-3.981, 4.631, 17.193], [0.047, 6.041, 17.234], [-3.987, 8.885, 17.208], [-2.481, 2.487, 18.161], [-6.485, 5.336, 18.106], [2.574, 5.37, 18.109], [-1.46, 8.183, 18.181], [0.049, 3.943, 19.096], [-3.987, 6.749, 19.104], [-5.983, 8.181, 19.086], [-1.983, 5.332, 19.127], [0.554, 6.779, 20.089], [-3.472, 9.61, 20.034], [-0.472, 1.084, 20.022], [-4.494, 3.901, 20.092], [2.05, 4.635, 20.963], [-1.97, 7.461, 21.026], [-1.966, 3.226, 21.018], [-5.987, 6.049, 20.995], [-0.484, 5.343, 21.982], [-4.475, 8.141, 21.908], [0.546, 2.538, 21.893], [-3.471, 5.357, 21.998], [2.028, 6.757, 22.891], [-1.97, 9.598, 22.924], [-3.981, 11.016, 22.838], [0.038, 8.182, 22.996]]}}], "notes_on_the_results": {"notes": ["at hole barriers under 0.02 eV the Fermi level is inside r²SCAN's own valence band, whose holes may hold the barrier up", "in its cell the two crystals have mixed, so the interface isn't abrupt: the barrier there is that of the mixed layer found, and not of the contact's own crystal and face, and the interface energy includes the heat of that reaction, as far as this thin cell and short search let it go"]}, "run_times": ["structure search with the learned potential PET-MAD (134 atoms): 1,084 s on 16 vCPUs (AMD EPYC).", "r²SCAN relaxation in our DFT code (134 atoms): 456 s on 16 vCPUs (AMD EPYC).", "r²SCAN single point in our DFT code (134 atoms): 842 s on 16 vCPUs (AMD EPYC)."]}